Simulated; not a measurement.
{"formula": "Ti3Ni2Ga4", "space_group": "C2/m", "property": "electric field gradients and quadrupole couplings", "method": {"name": "r²SCAN", "program": "our DFT code", "known_error": "In our tests on 74 crystals, none a known magnet or with a U, 83 quadrupole couplings lay typically 10% from the measured ones, but small ones can be far off, and in four salts with nearly degenerate d orbitals Fe's Mössbauer splittings were mostly 1.6 to 3 times too large."}, "notes": ["The gradients are for atoms at rest. Vzz is the tensor's principal value of largest size. A coupling is the size of eQVzz/h, for the isotope's tabulated quadrupole moment Q (Stone, IAEA, INDC(NDS)-0833, 2021). A site's number counts its element's sites in the structure's order.", "The gradient at Ni is less sure than the known error says. In our repeats of gradients over 0.3 × 10²¹ V/m² that passed our other checks, our DFT code's and VASP's sizes differed by over a quarter at 17 of 48 sites of Ni and 12 of 44 of Ir, against 4% of all others.", "The gradients are those of the magnetic state, whose order, uneven filling of the orbitals or slight distortion can give a site a gradient or an asymmetry that the structure's symmetry forbids. Where it makes a site's atoms differ, the largest is given. An NQR line leaves out the hyperfine field of that order, which would split it."], "caution": "Some of these results are doubtful; see the notes after them.", "values": {"sites": {"Ti1": {"Vzz_1e21_V_per_m2": -5.44, "asymmetry": 0.9, "isotope": "49Ti", "quadrupole_coupling_size_MHz": 32.5, "highest_NQR_line_MHz": 6.36}, "Ti2": {"Vzz_1e21_V_per_m2": -5.54, "asymmetry": 0.49, "isotope": "49Ti", "quadrupole_coupling_size_MHz": 33.1, "highest_NQR_line_MHz": 6.92}, "Ni": {"Vzz_1e21_V_per_m2": 1.68, "asymmetry": 0.33, "isotope": "61Ni", "quadrupole_coupling_size_MHz": 6.57, "highest_NQR_line_MHz": 3.34}, "Ga1": {"Vzz_1e21_V_per_m2": 7.68, "asymmetry": 0.8, "Vzz_axis": "at 90° to its shortest bond (to Ni)", "isotope": "69Ga", "quadrupole_coupling_size_MHz": 31.8, "highest_NQR_line_MHz": 17.5}, "Ga2": {"Vzz_1e21_V_per_m2": -5.49, "asymmetry": 0.85, "Vzz_axis": "towards a neighbouring Ni", "isotope": "69Ga", "quadrupole_coupling_size_MHz": 22.7, "highest_NQR_line_MHz": 12.6}}}, "structure": {"cell": {"a": 9.211, "b": 4.17, "c": 7.746, "beta": 120.07}, "sites": [["Ti", "2a", 0, 0, 0], ["Ti", "4i", 0.3389, 0, 0.3291], ["Ni", "4i", 0.3918, 0, 0.723], ["Ga", "4i", 0.0848, 0, 0.4102], ["Ga", "4i", 0.3055, 0, 0.9629]], "relaxed_in": "r²SCAN", "starting_structure": "a calculated one from the Alexandria database"}, "ground_state": {"method": "r²SCAN", "program": "our DFT code", "energy_above_hull_meV_per_atom": 18, "magnetic_order": "ferromagnetic", "kind_of_order_is_decided_in_this_method": false}, "notes_on_the_results": {"notes": ["By Löwdin's projections, Ga1's p orbital along the axis of Vzz holds 0.79 electrons, and the two across it 0.93 each on average; Ga2's p orbital along the axis of Vzz holds 0.94 electrons, and the two across it 0.82 each on average. These counts move charge from anions to cations, so they compare only between sites with like neighbours, and to about 0.03 electron. In our tests an imbalance of under 0.2 electron followed the gradient poorly.", "At Ti1, Ti2 and Ni, a coarser mesh of k-points may change the gradient by up to a quarter, or by 0.04 × 10²¹ V/m² where it is small.", "Where the asymmetry is near 1, Vzz's sign and axis say little.", "The remaining notes are on the crystal's structure and ground state.", "The magnetic order is undecided, since the lowest states are too close to rank with confidence. DFT often gives a metal weak moments that the real one lacks, so this one's may not be real."]}, "run_times": {"this_property": ["Our DFT code, r²SCAN single point with electric field gradients, 2 runs (9 atoms, spin-polarised): 74 s (1,500 k-points) and 3.0 min (3,200 k-points) on 16 vCPUs (AMD EPYC).", "Our DFT code, r²SCAN single point (9 atoms, 768 k-points, spin-polarised): 52 s on 16 vCPUs (AMD EPYC).", "Together these used 81 vCPU-minutes."]}}